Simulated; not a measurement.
{"formula": "CsBaHgF6", "space_group": "Imma", "property": "refractive index and optical absorption", "method": {"name": "r²SCAN by independent particles, moved to HSE06's gap, without excitons, local fields, phonons or spin–orbit coupling", "program": "dft", "known_error": "We have no test on magnets, and in our tests on 54 other crystals with direct gaps over 1.2 eV, it missed the refractive index measured below the gap by 3% on average."}, "notes": ["The onsets share the error of HSE06's gap. We have no test on such magnets, and in our tests on 44 magnetic insulators of 3d metals HSE06 missed the measured gap by 0.7 eV on average.", "Coordinates of k are in the reciprocal axes of the conventional cell.", "The remaining notes are on the crystal's structure and ground state.", "r²SCAN can choose the wrong magnetic order, or give one to a crystal that really has none."], "caution": "Some of these results are doubtful; see the notes after them.", "values": {"refractive_index_at_long_wavelengths": 1.64, "electronic_permittivity": 2.69, "refractive_index_at_589_nm": 1.88, "refractive_index_at_589_nm_by_polarisation": {"along a": 1.97, "along b": 1.49, "along c": 2.12}, "birefringence_at_long_wavelengths": 0.258, "birefringence_at_589_nm": 0.626, "abbe_number": null, "onset_of_direct_absorption_at_1_per_μm_eV": 2.28, "onset_above_band_gap_eV": 0.02, "onset_of_direct_absorption_at_10_per_μm_eV": 2.29, "direct_absorption_at_589_nm_per_μm": 0, "efficiency_of_an_ideal_solar_cell_0.5_μm_thick_by_direct_absorption_percent": 11.5}, "structure": {"cell": {"a": 8.315, "b": 8.453, "c": 10.872}, "sites": [["Cs", "4e", 0, 0.25, 0.655], ["Ba", "4c", 0.25, 0.25, 0.25], ["Hg", "4a", 0, 0, 0], ["F", "4e", 0, 0.25, 0.1005], ["F", "4e", 0, 0.25, 0.3849], ["F", "16j", 0.1759, 0.0381, 0.8666]], "relaxed_in": "r²SCAN", "starting_structure": "a calculated one from the Alexandria database"}, "ground_state": {"method": "r²SCAN", "program": "dft", "energy_above_hull_meV_per_atom": 29, "magnetic_order": "antiferromagnetic"}, "notes_on_the_results": {"notes": ["Every transition is moved up by 1.29 eV, which makes the least direct gap 2.28 eV, as in HSE06. The band gap in HSE06 is 2.26 eV, and without phonons nothing is absorbed between the two.", "The transition across r²SCAN's least direct gap, at the zone-boundary point k = (0, 0.5, 0.5), is weak: its Kane energy 2|p|²/m is 0.08 eV, as a mean over polarisations (0.00 along a, 0.00 along b and 0.23 along c). The first transition at that point whose mean Kane energy is 1 eV or more lies 2.53 eV higher. But absorption is strong just above that gap, so the transition across the least direct gap doesn't describe the edge.", "The polarisations' onsets lie close together: their spread, from where one reaches 1 per μm to where all do, is 0.03 eV.", "Up to 9 eV, the mean ε₂, smoothed by 0.1 eV, has peaks of 1.9 at 4.0 eV, 4.7 at 4.9 eV, 0.22 at 5.6 eV and 0.79 at 8.1 eV.", "The mean index doesn't rise from 656 nm to 486, where it is 1.76 and 1.29, so it has no Abbe number.", "Sunlight (AM1.5G) offers 9.6 mA/cm² above the band gap of 2.26 eV, of which a film 500 nm thick on a mirror, with no reflection at its front, absorbs 6.4. With only the radiative loss of a perfect absorber with that gap, a film's efficiency would be 11.5%. That is as uncertain as the absorption near the edge.", "The shift exceeds the gap that it corrects, so the strength of the absorption near the edge is uncertain. Where that absorption is strong, the index is uncertain too, even at long wavelengths. In a magnet one shift for all transitions is crude, and those within an ion's own shell, which colour many such crystals, are missing. If p, d or f levels of Hg form a band edge, spin–orbit coupling mixes them, which can brighten a weak or forbidden transition, though not one that parity forbids.", "The remaining notes are on the crystal's structure and ground state.", "At its size, the gap in r²SCAN is typically 20 to 40% too narrow, by our tests, and can be under half the real one."]}, "run_times": {"this_property": ["HSE06 single point with band energies (18 atoms, 3×3×3 k-mesh, bands at 7 k-points, spin-polarised): 80 s on 16 vCPUs (Intel Xeon).", "r²SCAN single point with independent-particle optics (18 atoms, 5×5×5 k-mesh, 164 bands, k·p interpolation between the k-points, spin-polarised): 2.8 min on 16 vCPUs (Intel Xeon).", "r²SCAN single point with independent-particle optics (18 atoms, 5×5×5 k-mesh, 1 k-point for the optics, 36 empty bands, spin-polarised): 51 s on 16 vCPUs (Intel Xeon).", "Together these used 79 vCPU-minutes."]}}